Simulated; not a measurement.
{"formula": "InRuI6", "space_group": "C2", "property": "band gap", "method": {"name": "HSE06, without phonons or spin–orbit coupling", "program": "dft", "known_error": "In our one test on a magnet of a 4d or 5d metal HSE06's gap was about 2 eV wider than the measured one, and in 44 magnetic insulators of 3d metals it missed by 0.7 eV on average."}, "notes": ["The least direct gap is taken within one spin.", "Spin–orbit coupling, which is left out, may narrow this gap.", "In our tests on 207 iodides, it took 0.2 eV off the gap in the median, and up to 0.5.", "HSE06's band edges were sought on its k-mesh, at points where the ground state's bands lie at or near their edges, and where its own levels pointed to a narrower gap. So a place that symmetry doesn't fix is usually taken from those bands, and is only rough.", "HSE06 with spin–orbit coupling isn't set up here for magnets.", "An atomic sphere holds only a third to three quarters of a 4d or 5d ion's spin.", "Coordinates of k are in the reciprocal axes of the conventional cell.", "The remaining notes are on the crystal's structure and ground state.", "The ground state's two gaps alone don't show whether spin–orbit coupling has inverted the bands.", "The magnetic orders were compared without spin–orbit coupling, which is strong on Ru, and can change which is lowest.", "r²SCAN+rVV10 can choose the wrong magnetic order, or give one to a crystal that really has none."], "caution": "The crystal's structure or ground state is in some doubt; see the notes after the results.", "values": {"band_gap_eV": 1.36, "gap_type": "indirect", "valence_top_at": "near k = (0.2, 0.82, −0.28)", "conduction_bottom_at": "zone-boundary point k = (0.5, 0.5, 0)", "least_direct_gap_eV": 1.39, "least_direct_gap_at": "zone-boundary point k = (0.5, 0.5, 0)", "band_gap_with_spin_orbit_eV": null, "sizes_of_the_largest_moments_within_atomic_spheres_μB": {"Ru": 0.81}}, "structure": {"cell": {"a": 7.084, "b": 12.358, "c": 6.996, "beta": 108.96}, "sites": [["In", "2a", 0, 0, 0], ["Ru", "2a", 0, 0.6706, 0], ["I", "4c", 0.2257, 0.8231, 0.2438], ["I", "4c", 0.2337, 0.6673, 0.764], ["I", "4c", 0.2333, 0.5154, 0.2403]], "relaxed_in": "r²SCAN+rVV10", "starting_structure": "a guess, made by putting other elements into another crystal's structure, and relaxing or resizing it with learned potentials"}, "ground_state": {"method": "r²SCAN+rVV10", "program": "dft", "energy_above_hull_meV_per_atom": 2, "band_gap_eV": 0.27, "band_gap_with_spin_orbit_eV": 0.17, "magnetic_order": "ferromagnetic", "kind_of_order_is_decided_in_this_method": false}, "notes_on_the_results": {"notes": ["Both edges belong to the minority spin.", "The remaining notes are on the crystal's structure and ground state.", "The magnetic order is undecided, since an order that lay near or below parallel spins in rougher runs has no final run on this structure.", "A distortion to a lower symmetry strains the crystal by up to 0.8% and shifts atoms by up to 0.05 Å, which is averaged out in the structure that is given."]}, "run_times": {"this_property": ["HSE06 single point with band energies, 2 runs (8 atoms, 3×3×3 k-mesh, spin-polarised): 66 s (bands at 7 k-points) and 2.3 min (bands at 16 k-points) on 16 vCPUs."]}}